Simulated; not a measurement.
{"formula": "ScMn6Sn4Ge2", "space_group": "P6/mmm", "property": "electric field gradients and quadrupole couplings", "method": {"name": "r²SCAN", "program": "dft", "known_error": "In our tests on 74 crystals, none a known magnet or with a U, 83 quadrupole couplings lay typically 10% from the measured ones, but small ones can be far off, and in four salts with nearly degenerate d orbitals Fe's Mössbauer splittings were mostly 1.6 to 3 times too large."}, "notes": ["The gradients are for atoms at rest. Vzz is the tensor's principal value of largest size. A coupling is the size of eQVzz/h, for the isotope's tabulated quadrupole moment Q (Stone, IAEA, INDC(NDS)-0833, 2021). A site's number counts its element's sites in the structure's order.", "Spin–orbit coupling is left out, which can move the gradients at and beside Sn. In our tests it moved some heavy elements' by next to nothing, and Bi's in Bi₂Se₃ by over half.", "The remaining notes are on the crystal's structure and ground state.", "r²SCAN puts grey tin, the reference for Sn, about 0.1 eV per atom too far below white tin, the metal (against the real difference in Mehl et al., arXiv:2010.07168). So a metal's formation energy can be about 0.1 eV too high for each Sn atom, as our fit to measured intermetallics also finds, with a wide scatter. That changes its energy above the hull only where elemental Sn is a competing phase.", "r²SCAN can give a metal moments that are too large, or that the real one lacks, and can choose the wrong order.", "r²SCAN's large moments on Mn made several metals' volumes over 5% too large in our tests."], "caution": "Some of these results are doubtful; see the notes after them.", "values": {"sites": {"Sc": {"Vzz_1e21_V_per_m2": -1.88, "asymmetry": 0.11, "Vzz_axis": "along c (towards a neighbouring Sn)", "isotope": "45Sc", "quadrupole_coupling_size_MHz": 10.0, "highest_NQR_line_MHz": 2.15}, "Mn": {"Vzz_1e21_V_per_m2": -4.76, "asymmetry": 0.71, "isotope": "55Mn", "quadrupole_coupling_size_MHz": 38.0, "highest_NQR_line_MHz": 10.5}, "Sn1": {"Vzz_1e21_V_per_m2": -19.1, "asymmetry": 0.25}, "Sn2": {"Vzz_1e21_V_per_m2": 4.26, "asymmetry": 0.96}, "Ge": {"Vzz_1e21_V_per_m2": -11.6, "asymmetry": 0.45, "isotope": "73Ge", "quadrupole_coupling_size_MHz": 54.9, "highest_NQR_line_MHz": 9.01}}}, "structure": {"cell": {"a": 5.474, "c": 8.677}, "sites": [["Sc", "1a", 0, 0, 0], ["Mn", "6i", 0.5, 0, 0.2296], ["Sn", "2d", "1/3", "2/3", 0.5], ["Sn", "2e", 0, 0, 0.3315], ["Ge", "2c", "1/3", "2/3", 0]], "relaxed_in": "r²SCAN", "starting_structure": "a calculated one from the Materials Project"}, "ground_state": {"method": "r²SCAN", "program": "dft", "energy_above_hull_meV_per_atom": 13, "magnetic_order": "antiferromagnetic"}, "notes_on_the_results": {"notes": ["At Mn, Sn1, Sn2 and Ge, a coarser mesh of k-points may change the gradient by up to a quarter, or by 0.04 × 10²¹ V/m² where it is small.", "The gradients are those of the magnetic state, whose order, uneven filling of the orbitals or slight distortion can give a site a gradient or an asymmetry that the structure's symmetry forbids. Where it makes a site's atoms differ, the largest is given. Vzz runs from −4.76 to +3.53 at Mn, from −19.1 to −18.3 at Sn1 and from −11.6 to −10.3 at Ge. An NQR line leaves out the hyperfine field of that order, which would split it.", "Where the asymmetry is near 1, Vzz's sign and axis say little.", "The remaining notes are on the crystal's structure and ground state.", "In its magnetic order, a distortion strains the crystal by up to 0.4% and shifts atoms by up to 0.05 Å, which is averaged out in the structure that is given."]}, "run_times": {"this_property": ["r²SCAN single point with electric field gradients, 2 runs (26 atoms, spin-polarised): 2.8 min (128 k-points) and 4.1 min (224 k-points) on 16 vCPUs (AMD EPYC)."]}}